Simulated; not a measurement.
{"formula": "NbO2", "space_group": "I4_1/a", "property": "a dopant's or impurity's charge states, levels and formation energy", "of": {"defect": "interstitial Mn"}, "series": ["Guests between the atoms in NbO2 (I4_1/a)", "Mn between the atoms in different crystals"], "results": {"r²SCAN": {"method": {"name": "r²SCAN supercell at one k-point, searched from several starting structures in PBEsol, corrected for its size, and set against HSE06's band edges", "program": "VASP 6.6.1 for the supercells and the alignment of the band edges, and our DFT code for the host's permittivities, gap in HSE06 and competing phases, with our own scripts for the search, the relaxations and the size correction", "known_error": "As it's run here, against 10 measured levels of interstitials (all in Si or Ge), this method was 0.08 eV off on average, or 7% of the gap (18% at worst), where guessing mid-gap is 27% off. Any that it didn't find in the gap (2) count as at its edge. That passed our mark. The tests of the method as it's run here weren't blind: the calculation, and our rules for which values count, were refined after results on those cases had been seen, though nothing was fitted to them. Formation energies were checked only for 8 interstitial 3d metals in Si, and were 0.43 eV (16%) from measured ones on average, and mostly too low.", "formation_energies": "They are VASP's, and aren't shifted to our DFT code's, since no repeat in that code gave one. Only one of the host's elements is set by our DFT code's formation energy of the host. VASP's PAW files here are lighter, and on 247 binary compounds such files' formation energies differed from our DFT code's by 2% on average, but by up to 0.6 eV an ion in oxides."}, "values": {"stable_charges": null, "transition_levels": null, "formation_energy_with_fermi_level_at_valence_band_top_eV": null, "formation_energy_with_fermi_level_in_mid_gap_eV": null}}, "HSE06": {"method": {"name": "HSE06 supercell at one k-point, with the atoms relaxed from where r²SCAN left them after a search in PBEsol, and also from where the other hybrid did, and corrected for its size", "program": "Our DFT code, after the semilocal runs in VASP 6.6.1, with our own scripts for the search, the relaxations and the size correction", "known_error": "As it's run here, against 9 measured levels of interstitials (all in Si or Ge), this method was 0.13 eV off on average, or 12% of the gap (28% at worst), where guessing mid-gap is 26% off. Any that it didn't find in the gap (2) count as at its edge. That missed our pass mark, since it lacked over a fifth of the levels. It gave no value for 1 more. The tests of the method as it's run here weren't blind: the calculation, and our rules for which values count, were refined after results on those cases had been seen, though nothing was fitted to them."}, "values": {"stable_charges": null, "transition_levels": null}}, "DD-RSH-CAM": {"method": {"name": "DD-RSH-CAM supercell at one k-point, with the atoms relaxed from where r²SCAN left them after a search in PBEsol, and also from where the other hybrid did, and corrected for its size", "program": "Our DFT code, after the semilocal runs in VASP 6.6.1, with our own scripts for the search, the relaxations and the size correction", "known_error": "As it's run here, against 9 measured levels of interstitials (all in Si or Ge), this method was 0.23 eV off on average, or 20% of the gap (54% at worst), and mostly too high, where guessing mid-gap is 26% off. Any that it didn't find in the gap (2) count as at its edge. That missed our pass mark, since it lacked over a fifth of the levels. It gave no value for 1 more. The tests of the method as it's run here weren't blind: the calculation, and our rules for which values count, were refined after results on those cases had been seen, though nothing was fitted to them."}, "values": {"stable_charges": null, "transition_levels": null}}}, "explaining_quantities": {"about": "These are for the first supercell, and the charges that came out stable, except those whose energy is only an estimate. Each functional relaxes from the last one's structure, and stops once it's predicted to gain under 8 meV more (16 in r²SCAN, after its first step), so distances may be a few hundredths of an Å off its own minimum, or still the last one's. One k-point can split bonds that should be equal, by as much as 6% for a soft centre in a narrow gap, and so a splitting of that size doesn't show a real distortion. A guest's move off its site may be false too. Orbitals are Kohn–Sham ones at the supercell's one k-point, which misses the band edges, and count from that functional's own valence-band top with no correction for the cell's charge, so they aren't transition levels. The nearest atoms needn't all be bonded.", "host_band_edges_on_r²SCAN's_structure_with_the_mean_potentials_aligned": {"r²SCAN": {"valence_band_top_eV": 0.0, "conduction_band_bottom_eV": 0.7}, "HSE06": {"valence_band_top_eV": -0.5, "conduction_band_bottom_eV": 1.0}}, "r²SCAN": {"moments_and_shares": "within VASP's atomic spheres", "by_charge": {"+7": {"is_settled": false, "nearest_atoms_Å": {"O": [1.93, 1.97, 1.98, 2.01, 2.08, 2.09]}, "largest_move_of_a_host_atom_Å": 0.63, "the_cell's_moment_μB": 0, "highest_filled_orbital": {"eV": 0.18, "percent_on_the_guest": 1}, "lowest_empty_orbital": {"eV": 0.7, "percent_on_the_guest": 1}}, "+4": {"is_settled": false, "nearest_atoms_Å": {"O": [1.95, 1.95, 2.01, 2.02, 2.07, 2.08]}, "largest_move_of_a_host_atom_Å": 0.45, "the_cell's_moment_μB": 1, "moment_on_the_guest_μB": 0.0, "highest_filled_orbital": {"eV": 0.26, "percent_on_the_guest": 4}, "lowest_empty_orbital": {"percent_on_the_guest": 1}}, "+2": {"is_settled": false, "nearest_atoms_Å": {"O": [1.94, 1.96, 2.02, 2.02, 2.07, 2.09]}, "largest_move_of_a_host_atom_Å": 0.5, "the_cell's_moment_μB": 1, "moment_on_the_guest_μB": 0.0, "highest_filled_orbital": {"eV": 0.24, "percent_on_the_guest": 4}, "lowest_empty_orbital": {"eV": 0.79, "percent_on_the_guest": 1}}, "+1": {"is_settled": false, "nearest_atoms_Å": {"O": [1.94, 1.95, 2.02, 2.02, 2.06, 2.09]}, "largest_move_of_a_host_atom_Å": 0.5, "the_cell's_moment_μB": 0, "highest_filled_orbital": {"eV": 0.18, "percent_on_the_guest": 5}, "lowest_empty_orbital": {"eV": 0.88, "percent_on_the_guest": 1}}}}, "HSE06": {"moments_and_shares": "Hirshfeld's and Voronoi's, in our DFT code", "by_charge": {"+7": {"is_settled": false, "nearest_atoms_Å": {"O": [1.99, 2.01, 2.04, 2.08, 2.36, 2.43]}, "the_cell's_moment_μB": 4, "moment_on_the_guest_μB": 4.23, "highest_filled_orbital": {"eV": 0.21, "percent_on_the_guest": 1}, "lowest_empty_orbital": {"eV": 1.57, "percent_on_the_guest": 1}}, "+1": {"is_settled": false, "nearest_atoms_Å": {"O": [1.94, 2.0, 2.13, 2.14, 2.19, 2.29]}, "the_cell's_moment_μB": 4, "moment_on_the_guest_μB": 4.1, "highest_filled_orbital": {"eV": 0.29, "percent_on_the_guest": 2}, "lowest_empty_orbital": {"eV": 1.63, "percent_on_the_guest": 5}}}}, "DD-RSH-CAM": {"moments_and_shares": "Hirshfeld's and Voronoi's, in our DFT code", "by_charge": {"+7": {"is_settled": false, "nearest_atoms_Å": {"O": [2.0, 2.0, 2.06, 2.09, 2.34, 2.39]}, "largest_move_of_a_host_atom_Å": 0.7, "the_cell's_moment_μB": 4, "moment_on_the_guest_μB": 4.4, "highest_filled_orbital": {"eV": 0.19, "percent_on_the_guest": 0}, "lowest_empty_orbital": {"eV": 1.62, "percent_on_the_guest": 0}}, "+1": {"is_settled": false, "nearest_atoms_Å": {"O": [1.94, 1.98, 2.14, 2.15, 2.17, 2.25]}, "the_cell's_moment_μB": 4, "moment_on_the_guest_μB": 4.32, "highest_filled_orbital": {"eV": 0.3, "percent_on_the_guest": 1}, "lowest_empty_orbital": {"eV": 1.7, "percent_on_the_guest": 2}}}}}, "structure": {"host": {"relaxed_in": "r²SCAN", "relaxed_by": "our DFT code", "origin_choice": 2, "cell": {"a": 13.726, "c": 5.99}, "sites": [["Nb", "16f", 0.114, 0.1244, 0.4736], ["Nb", "16f", 0.1251, 0.3845, 0.2206], ["O", "16f", 0.0127, 0.3742, 0.9898], ["O", "16f", 0.0259, 0.3757, 0.5032], ["O", "16f", 0.1251, 0.0129, 0.2573], ["O", "16f", 0.125, 0.0239, 0.7486]], "starting_structure": "a measured one from the Crystallography Open Database"}, "defect_in_r²SCAN": {"supercell_vectors_Å": [[-6.863, -6.863, -2.995], [-6.863, 6.863, -2.995], [0.0, 0.0, -11.981]], "the_16_nearest_atoms_from_the_guest_by_charge_Å": {"+7, not settled": [["O", 0.01, -1.93, -0.05], ["O", 0.48, 1.91, -0.03], ["O", -1.33, 0.53, 1.37], ["O", -1.35, 0.5, -1.4], ["O", 1.61, -0.21, 1.3], ["O", 1.59, -0.16, -1.35], ["Nb", -1.38, -1.54, 1.45], ["Nb", -1.43, -1.5, -1.47], ["Nb", -1.51, 2.33, -0.05], ["Nb", 2.25, -1.69, -0.12], ["Nb", 1.96, 1.81, 1.6], ["Nb", 1.96, 1.86, -1.72], ["O", -2.77, -1.67, -0.02], ["O", -0.11, -1.59, 2.97], ["O", -0.06, -1.75, -2.96], ["O", 0.43, 1.87, 2.9]], "+4, not settled": [["O", -1.92, 0.21, -0.2], ["O", 1.93, -0.17, -0.22], ["O", 0.4, 1.46, 1.32], ["O", -0.43, -1.48, 1.31], ["O", -0.16, -1.49, -1.42], ["O", 0.15, 1.5, -1.42], ["Nb", 1.61, -1.65, 1.14], ["Nb", -1.64, 1.66, 1.17], ["Nb", -1.84, -1.93, -0.33], ["Nb", 1.82, 1.96, -0.31], ["Nb", 1.88, -1.74, -1.74], ["Nb", -1.9, 1.76, -1.76], ["O", -1.75, 0.33, 2.86], ["O", 1.75, -0.41, 2.85], ["O", -1.73, 0.2, -3.09], ["O", 1.79, -0.16, -3.08]], "+2, not settled": [["O", 1.93, -0.09, -0.17], ["O", -1.94, 0.19, -0.21], ["O", -0.44, -1.47, 1.31], ["O", 0.35, 1.48, 1.33], ["O", -0.2, -1.49, -1.42], ["O", 0.17, 1.55, -1.39], ["Nb", 1.6, -1.58, 1.18], ["Nb", -1.69, 1.68, 1.15], ["Nb", -1.87, -1.93, -0.31], ["Nb", 1.77, 2.09, -0.22], ["Nb", 1.83, -1.63, -1.69], ["Nb", -1.94, 1.79, -1.68], ["O", 1.71, -0.42, 2.88], ["O", -1.81, 0.42, 2.9], ["O", 1.68, -0.08, -3.03], ["O", -1.75, 0.23, -3.03]], "+1, not settled": [["O", 1.93, -0.12, -0.18], ["O", -1.93, 0.16, -0.23], ["O", 0.39, 1.47, 1.32], ["O", -0.43, -1.47, 1.31], ["O", -0.16, -1.49, -1.41], ["O", 0.2, 1.54, -1.4], ["Nb", 1.6, -1.63, 1.16], ["Nb", -1.65, 1.64, 1.15], ["Nb", -1.83, -1.96, -0.31], ["Nb", 1.81, 2.06, -0.23], ["Nb", 1.89, -1.67, -1.72], ["Nb", -1.91, 1.76, -1.7], ["O", 1.71, -0.45, 2.88], ["O", -1.78, 0.39, 2.89], ["O", -1.73, 0.19, -3.03], ["O", 1.71, -0.11, -3.05]]}}}, "notes": {"on all the methods": ["Charges from +7 to +1 were calculated, in a supercell of 96 atoms whose images lie 10.2 Å apart. There, at one mean-value k-point, away from Γ, VASP relaxed 96 defect structures with PBEsol, and then, with r²SCAN, the best at each charge that the defect held. A relaxation stops, often at its first step in the second functional, once it is predicted to gain under 4 meV more in the first or 8 meV in the second (16 after its first step), and that gain is counted. One that runs out of steps may have up to 50 meV left. The size correction (after Kumagai and Oba) uses a static permittivity of 22 to 36 by axis.", "Only its likeliest places were calculated, so a lower one may have been missed.", "A guest that takes a host atom's site, and leaves that atom between the others, can count as this defect too, but the search often misses such forms. The values aren't compared with those of the two as separate defects, which may cost less.", "Only the nearest neighbours are listed, so longer bonds may be left out.", "Every value leaves out spin–orbit coupling, which in r²SCAN hardly changes the host's gap.", "The host was relaxed with its symmetry kept. On a coarser k-mesh that both codes took, VASP's gap with the supercell's PAW files differs from our DFT code's in HSE06 by −0.031 eV (−2.1%).", "DD-RSH-CAM's share of exact exchange comes from the electronic permittivity in r²SCAN, and wasn't made self-consistent. Fitted to the screening in the random-phase approximation on r²SCAN's bands, its inverse range is 1.37 Å⁻¹.", "The search can miss a lower structure. In the quickest 59 settled defects of a random sample, twelve further random starting structures at each charge that they held lowered the least energy at some Fermi level by over 0.1 eV in 8, in r²SCAN's first supercell, and by up to 1.3 eV (26% of that gap). This record's search had no such random structures.", "These energies are the first supercell's alone, at one k-point. ", "To scale any error here, 0.1 eV is 6.7% of this crystal's gap in HSE06. The tests and other runs of ours that the methods' notes cite mostly used earlier builds of the programs."], "on r²SCAN": ["At a charge of +2, HSE06's search found another spin lower, by up to 0.71 eV. That may not have been run or counted in r²SCAN, so its energy there may be too high, and a level wrong or missing.", "The band edges are HSE06's, by our DFT code, 1.5 eV apart, with the top placed by VASP. Aligned by the mean electrostatic potential, HSE06's valence-band top lies 0.50 eV below r²SCAN's, and its conduction-band bottom 0.31 eV above r²SCAN's, whose gap is 0.70 eV with the supercell's settings. Unless it is said below, a deep level stays put while those edges move, so its depth changes by that edge's shift.", "The defect's levels aren't settled, since the perfect crystal itself gains by the distortion that the defect sets off.", "What follows is what came out all the same, and none of it is settled. Started from the distortion around one of the defect's states, the perfect supercell falls by 0.55 eV in PBEsol, and each state's energy may hold a gain of that kind. As the Fermi level rises through the gap, the defect's charge goes from +7 to +4, then +2, then +1, then 0. (+7/+4) isn't settled: at a charge of +6, its electron might trap itself in so polar a crystal, and no distortion that would trap it was calculated. Whatever that state's energy, the charges +7 and +5 cross 0.76 eV above the valence-band top and 0.74 eV below the conduction-band bottom. The charge of +4 may not be stable at all, since the state at a charge of +6 may lie lower. (+4/+2) lies 0.73 eV above the valence-band top and 0.77 eV below the conduction-band bottom. It takes more than one electron at once, but there the charge +3 lies 0.09 eV higher, so near that a negative U isn't shown. (+2/+1) lies 0.86 eV above the valence-band top and 0.64 eV below the conduction-band bottom. (+1/0) isn't settled: at a charge of 0, its electron might trap itself in so polar a crystal, and no distortion that would trap it was calculated. It isn't known whether the defect can turn negative.", "At a charge of +2, with one unpaired electron and 77% of the atoms' spin on two Nb, it has 6 O at 1.94 to 2.09 Å. At a charge of +4, with one unpaired electron and 76% of the atoms' spin on two Nb, it has 6 O at 1.95 to 2.08 Å. At a charge of +1, it has 6 O at 1.94 to 2.09 Å. At a charge of +7, it has 6 O at 1.93 to 2.09 Å.", "At a charge of +5 it can rearrange, but the best such structure that was found misses being stable by 0.11 eV where it comes nearest: it has 5 O at 1.90 to 2.13 Å.", "Where the energy is below zero, the defect would form until it had moved the Fermi level.", "At a charge of +3 the defect can capture a hole from the valence-band top, which frees 0.82 eV. Its luminescence isn't settled, since its levels aren't, so these numbers are only for information. The atoms then move, by 1.8 amu^½ Å in mass-weighted distance, and give 0.40 eV to phonons, so the emission peaks at 0.43 eV. Of that relaxation, 0.10 eV is the correction for the cell's size, mostly for the ions' polarisation beyond it. The motion and its forces are only those within the cell. By the forces that set off that motion, the phonons' mean energy is 36 meV, and so the Huang–Rhys factor is 11. That makes the band 0.28 eV wide at half its height in the cold, and 0.36 eV at 300 K. The two states' parabolas cross 0.12 eV up, which is the classical barrier to capture without light. Any error in HSE06's gap passes into these energies. This capture is at the level (+4/+3), 0.82 eV above the valence-band top and 0.68 eV below the conduction-band bottom. That isn't among the levels above, since the state at a charge of +3 misses being stable by 0.09 eV where it comes nearest. In that state, it has 6 O at 1.95 to 2.07 Å.", "Where Mn has a partly filled d or f shell, its levels are less sure, since r²SCAN misplaces such a shell. At a charge of +7 the correction for the cell's size is 2.1 eV. It takes the charge as a point, and hasn't been tested here at so high a charge, so what rests on that state is less sure than usual. The search stops at a charge of +7, though the defect may have more electrons to lose. So a level may be missing, and the formation energy too high where the Fermi level is low.", "These further numbers aren't settled. By r²SCAN's own states, at +7, +5, +4, +3, +2 and +1, (+7/+4) lies 0.70 eV above the valence-band top. With a calculated band mass of 8.6 free-electron masses, a hydrogen-like model would bind the electron at a charge of +6 by roughly 6.3 eV, though it doesn't hold for so tight an orbit. With a calculated band mass of 8.6 free-electron masses, a hydrogen-like model would bind the electron at a charge of 0 by roughly 0.13 eV, though it doesn't hold for so tight an orbit.", "The chemical potentials rest on energies at 0 K in r²SCAN, by our DFT code, of the elements, the host and any competing phases, each relaxed within its symmetry and searched for lower magnetic states in small cells. Those phases were picked from lists of known and predicted crystals by earlier calculations and learned potentials' estimates, so one may have been missed. Unmeasured cells that seem to be only the host with a little of the guest weren't counted.", "The potentials depend on a compound of which our lists have no measured structure. If it isn't really so stable, the defect would usually cost less.", "By these energies, which may misrank them, this crystal lies at least 3 meV per atom above another form of its formula. Competing phases that are at least four fifths that formula were raised by as much for that part of their atoms, or that difference would count many times over."], "on HSE06": ["The defect's levels aren't settled, since the perfect crystal itself gains by the distortion that the defect sets off. What follows is what came out all the same, and none of it is settled. Started from the distortion around one of the defect's states, the perfect supercell falls by 0.55 eV in PBEsol, and each state's energy may hold a gain of that kind.", "Our DFT code then relaxed the perfect cell and ten of the defect's structures in HSE06, on the same lattice. The perfect cell's atoms moved by up to 0.04 Å, which gained 0.30 eV, and the defect's structures were given the same moves beforehand. The valence-band top and the gap of 1.50 eV are HSE06's by our DFT code for the crystal's own cell, whose atoms were relaxed likewise, but on a k-mesh and with its symmetry kept. That hardly changed the gap.", "At each structure's end our DFT code searched for a lower electronic state, with the net spin free. The atoms were held in that search, so it can miss a state that is lower only once they have moved. At a charge of +5 the state that counts is that search's, with opposed moments and no net spin, and lies 0.70 eV below the state with no net spin from which the search began, which is part of its gain on relaxing. At a charge of +4 the state that counts is that search's, with one unpaired electron, and lies 0.30 eV below the state with one unpaired electron from which the search began, which is part of its gain on relaxing. At a charge of +2 the state that counts is that search's, with three unpaired electrons, and lies 0.71 eV below the state with one unpaired electron from which the search began, which is part of its gain on relaxing.", "At a charge of +7 the defect was also relaxed from the structure and spin that it has in DD-RSH-CAM, which gave the state that counts, whose gain on relaxing is from there. At a charge of +3 the defect was also relaxed from the structure and spin that it has in DD-RSH-CAM, which gave the state that counts, whose gain on relaxing is from there. At a charge of +1 the defect was also relaxed from the structure and spin that it has in DD-RSH-CAM, which gave the state that counts, whose gain on relaxing is from there.", "As the Fermi level rises through the gap, the defect's charge goes from +7 to +1, then 0. (+7/+1) isn't settled: at a charge of +6, a further electron may well be held like the one before it, but this method can't show by how much. Whatever that state's energy, the charges +7 and +5 cross 1.35 eV above the valence-band top and 0.15 eV below the conduction-band bottom. The charge of +1 may not be stable at all, since the state at a charge of +6 may lie lower. (+1/0) isn't settled: at a charge of 0, a further electron may well be held like the one before it, but this method can't show by how much. It isn't known whether the defect can turn negative.", "Counting from the valence-band top, the study from r²SCAN's energies, in the same gap, has (+7/+4) unsettled at 0.70 eV; (+4/+2) at 0.73 eV; (+2/+1) at 0.86 eV; (+1/0) not settled.", "At a charge of +1, with four unpaired electrons and 78% of the atoms' spin on one Mn, it has 6 O at 1.94 to 2.29 Å. At a charge of +7, with four unpaired electrons and 77% of the atoms' spin on one Mn, it has 6 O at 1.99 to 2.43 Å.", "The defect's own relaxation in HSE06 gained 0.05 eV at +7, 1.66 eV at +5, 1.12 eV at +4, 0.19 eV at +3, 1.55 eV at +2 and 0.06 eV at +1.", "At a charge of +1 the defect can capture a hole from the valence-band top, which frees 0.88 eV. Its luminescence isn't settled, since its levels aren't, so these numbers are only for information. The atoms then move, by 1.9 amu^½ Å in mass-weighted distance, and give 0.68 eV to phonons, so the emission peaks at 0.20 eV. Of that relaxation, 0.20 eV is the correction for the cell's size, mostly for the ions' polarisation beyond it. The motion and its forces are only those within the cell. By the forces that set off that motion, the phonons' mean energy is 55 meV, and so the Huang–Rhys factor is 12. That makes the band 0.45 eV wide at half its height in the cold, and 0.51 eV at 300 K. The two states' parabolas cross 0.01 eV up, which is the classical barrier to capture without light. Any error in HSE06's gap passes into these energies. This capture is at the level (+2/+1), 0.88 eV above the valence-band top and 0.62 eV below the conduction-band bottom. That isn't among the levels above, since the state at a charge of +2 misses being stable by 0.06 eV where it comes nearest. In that state, with three unpaired electrons and 66% of the atoms' spin on one Mn, it has 6 O at 1.94 to 2.29 Å.", "Where Mn has a partly filled d or f shell, its levels are less sure, since its starting structures and spins come from semilocal functionals, and a hybrid too can misplace such a shell. At a charge of +7 the correction for the cell's size is 1.3 eV. It takes the charge as a point, and hasn't been tested here at so high a charge, so what rests on that state is less sure than usual. The search stops at a charge of +7, though the defect may have more electrons to lose. So a level may be missing where the Fermi level is low.", "These further numbers aren't settled. By HSE06's own states, at +7, +5, +4, +3, +2 and +1, (+7/+1) lies 0.56 eV below the conduction-band bottom."], "on DD-RSH-CAM": ["The defect's levels aren't settled, since the perfect crystal itself gains by the distortion that the defect sets off. What follows is what came out all the same, and none of it is settled. Started from the distortion around one of the defect's states, the perfect supercell falls by 0.55 eV in PBEsol, and each state's energy may hold a gain of that kind.", "Our DFT code then relaxed the perfect cell and twelve of the defect's structures in DD-RSH-CAM, on the same lattice. The perfect cell's atoms moved by up to 0.04 Å, which gained 0.40 eV, and the defect's structures were given the same moves beforehand. The valence-band top and the gap of 1.53 eV are DD-RSH-CAM's by our DFT code for the crystal's own cell, whose atoms were relaxed likewise, but on a k-mesh and with its symmetry kept. That narrowed the gap by 0.02 eV. DD-RSH-CAM's share of exact exchange falls from 100% at short range to 10% at long range, which is the inverse of the crystal's electronic permittivity, and is half way between at 0.3 Å. Where a band edge is made of d levels whose shell isn't full, DD-RSH-CAM's gap can be far too wide: by 1 to 3 eV in the monoxides from MnO to NiO (Liu et al., 2020, J. Phys.: Condens. Matter 32, 015502). In our tests it is 0.7 eV too wide in TiO₂, whose shell is empty, and in LiCoO₂, whose cobalt has no moment, it is 6.5 eV where HSE06 gives 4.2.", "At each structure's end our DFT code searched for a lower electronic state, with the net spin free. The atoms were held in that search, so it can miss a state that is lower only once they have moved. At a charge of +7 the state that counts is that search's, with four unpaired electrons, and lies 3.30 eV below the state with no net spin from which the search began, which is part of its gain on relaxing. At a charge of +5 the state that counts is that search's, with two unpaired electrons, and lies 0.95 eV below the state with no net spin from which the search began, which is part of its gain on relaxing. At a charge of +4 the state that counts is that search's, with three unpaired electrons, and lies 1.17 eV below the state with one unpaired electron from which the search began, which is part of its gain on relaxing. At a charge of +3 the state that counts is that search's, with four unpaired electrons, and lies 2.61 eV below the state with no net spin from which the search began, which is part of its gain on relaxing. At a charge of +2 the state that counts is that search's, with three unpaired electrons, and lies 2.03 eV below the state with one unpaired electron from which the search began, which is part of its gain on relaxing. At a charge of +1 the state that counts is that search's, with four unpaired electrons, and lies 2.50 eV below the state with no net spin from which the search began, which is part of its gain on relaxing.", "At a charge of +7 the defect was also relaxed from the structure and spin that it has in HSE06, which gave no clearly lower state that it holds tightly. At a charge of +5 the defect was also relaxed from the structure and spin that it has in HSE06, which gave the state that counts, whose gain on relaxing is from there. At a charge of +4 the defect was also relaxed from the structure and spin that it has in HSE06, which gave no clearly lower state that it holds tightly. At a charge of +3 the defect was also relaxed from the structure and spin that it has in HSE06, which gave no clearly lower state that it holds tightly. At a charge of +1 the defect was also relaxed from the structure and spin that it has in HSE06, which gave no clearly lower state that it holds tightly.", "As the Fermi level rises through the gap, the defect's charge goes from +7 to +1, then 0. (+7/+1) isn't settled: at a charge of +6, a further electron may well be held like the one before it, but this method can't show by how much. Whatever that state's energy, the charges +7 and +5 cross 1.17 eV above the valence-band top and 0.36 eV below the conduction-band bottom. The charge of +1 may not be stable at all, since the state at a charge of +4 may lie lower. (+1/0) isn't settled: at a charge of 0, a further electron may well be held like the one before it, but this method can't show by how much. It isn't known whether the defect can turn negative.", "Counting from the valence-band top, the study from r²SCAN's energies, in HSE06's gap of 1.5 eV, has (+7/+4) unsettled at 0.70 eV; (+4/+2) at 0.73 eV; (+2/+1) at 0.86 eV; (+1/0) not settled. That puts (+4/+2) 0.77 eV and (+2/+1) 0.64 eV below HSE06's conduction-band bottom.", "At a charge of +1, with four unpaired electrons and 77% of the atoms' spin on one Mn, it has 6 O at 1.94 to 2.25 Å. At a charge of +7, with four unpaired electrons and 77% of the atoms' spin on one Mn, it has 6 O at 2.00 to 2.39 Å, and one Nb atom has moved 0.7 Å away from it.", "The defect's own relaxation in DD-RSH-CAM gained 4.35 eV at +7, 1.23 eV at +5, 2.42 eV at +4, 3.69 eV at +3, 3.28 eV at +2 and 3.52 eV at +1.", "At a charge of +1 the defect can capture a hole from the valence-band top, which frees 0.91 eV. Its luminescence isn't settled, since its levels aren't, so these numbers are only for information. The atoms then move, by 1.9 amu^½ Å in mass-weighted distance, and give 0.53 eV to phonons, so the emission peaks at 0.38 eV. Of that relaxation, 0.10 eV is the correction for the cell's size, mostly for the ions' polarisation beyond it. The motion and its forces are only those within the cell. By the forces that set off that motion, the phonons' mean energy is 56 meV, and so the Huang–Rhys factor is 9.5. That makes the band 0.41 eV wide at half its height in the cold, and 0.46 eV at 300 K. The two states' parabolas cross 0.07 eV up, which is the classical barrier to capture without light. Any error in DD-RSH-CAM's gap passes into these energies. This capture is at the level (+2/+1), 0.91 eV above the valence-band top and 0.62 eV below the conduction-band bottom. That isn't among the levels above, since the state at a charge of +2 misses being stable by 0.09 eV where it comes nearest. In that state, with three unpaired electrons and 66% of the atoms' spin on one Mn, it has 6 O at 1.94 to 2.24 Å.", "Where Mn has a partly filled d or f shell, its levels are less sure, since its starting structures and spins come from semilocal functionals, and a hybrid too can misplace such a shell. At a charge of +7 the correction for the cell's size is 1.2 eV. It takes the charge as a point, and hasn't been tested here at so high a charge, so what rests on that state is less sure than usual. The search stops at a charge of +7, though the defect may have more electrons to lose. So a level may be missing where the Fermi level is low.", "These further numbers aren't settled. By DD-RSH-CAM's own states, at +7, +5, +4, +3, +2 and +1, (+7/+1) lies 0.53 eV below the conduction-band bottom, and (+5/+4) lies 0.33 eV inside the conduction band."]}, "run_times": ["HSE06 single point, with a search for lower states, in our DFT code, 2 runs (96 to 97 atoms): 1,178 to 3,600 s each on 8 vCPUs (AMD EPYC).", "HSE06 relaxation, with a search for lower states, in our DFT code, 12 runs (96 to 97 atoms): 885 to 20,396 s each on 8 vCPUs (AMD EPYC, Intel Xeon).", "HSE06 band edges of the host in our DFT code (48 atoms): 78 s on 16 vCPUs (AMD EPYC).", "HSE06 relaxation of the host's own cell in our DFT code (48 atoms): 531 s on 8 vCPUs (AMD EPYC).", "HSE06 band edges of the host in our DFT code (48 atoms): 174 s on 8 vCPUs (AMD EPYC).", "DD-RSH-CAM single point, with a search for lower states, in our DFT code, 2 runs (96 to 97 atoms): 2,214 to 3,088 s each on 8 vCPUs (Intel Xeon).", "DD-RSH-CAM relaxation, with a search for lower states, in our DFT code, 15 runs (96 to 97 atoms): 1,795 to 25,435 s each on 8 vCPUs (AMD EPYC, Intel Xeon).", "DD-RSH-CAM band edges of the host in our DFT code (48 atoms): 197 s on 16 vCPUs (AMD EPYC).", "DD-RSH-CAM relaxation of the host's own cell in our DFT code (48 atoms): 778 s on 8 vCPUs (AMD EPYC).", "DD-RSH-CAM band edges of the host in our DFT code (48 atoms): 281 s on 8 vCPUs (AMD EPYC)."]}